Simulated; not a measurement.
{"formula": "Sb2Se3", "space_group": "Pnma", "property": "a dopant's or impurity's charge states, levels and formation energy", "of": {"defect": "interstitial Mg"}, "series": ["Guests between the atoms in Sb2Se3 (Pnma)", "Mg between the atoms in different crystals"], "results": {"r²SCAN+rVV10": {"method": {"name": "r²SCAN+rVV10 supercell at one k-point, searched from several starting structures in PBEsol, corrected for its size, and set against HSE06's band edges, with the energies of the states that are stable or nearly so from a larger supercell of 120 atoms at four k-points", "program": "VASP 6.6.1 for the supercells and the alignment of the band edges, and our DFT code for the host's permittivities, gap in HSE06 and competing phases, with our own scripts for the search, the relaxations and the size correction", "known_error": "As it's run here, against 10 measured levels of interstitials (all in Si or Ge), this method was 0.08 eV off on average, or 7% of the gap (18% at worst), where guessing mid-gap is 27% off. Any that it didn't find in the gap (2) count as at its edge. That passed our mark. The tests of the method as it's run here weren't blind: the calculation, and our rules for which values count, were refined after results on those cases had been seen, though nothing was fitted to them. Formation energies were checked only for 8 interstitial 3d metals in Si, and were 0.43 eV (16%) from measured ones on average, and mostly too low.", "formation_energies": "They are VASP's, all lowered by 0.02 eV, which is our DFT code's difference from it on single points at a charge of +2, each with its own elements. That is because VASP's PAW files here are lighter."}, "values": {"host_band_gap_in_HSE06_eV": 1.41, "stable_charges": [2, 0], "further_charges_may_be_stable": true, "transition_levels": [{"charges": "+2/0", "above_valence_band_eV": 1.02, "below_conduction_band_eV": 0.4}], "formation_energy_with_fermi_level_at_valence_band_top_eV": {"+2": -0.44, "0": 1.59}, "formation_energy_with_fermi_level_in_mid_gap_eV": 0.97, "growth_for_these_energies": {"favours_the_defect": "most", "chemical_potentials_from_elements_at_0_K_eV": {"Mg": -2.49}, "in_equilibrium_with": ["elemental Sb", "solid MgSb₂Se₄ (structure from our own calculations)"]}}, "bader_charges": {"method": "Bader's partition of r²SCAN+rVV10's density in our DFT code, on VASP's structures and spins, in units of e. They are usually much smaller than formal charges.", "by_the_cell's_charge": {"+2": {"guest": 1.66, "nearest_neighbours": [{"element": "Sb", "count": 1, "mean_charge": 0.72, "in_the_perfect_crystal": 1.0}, {"element": "Se", "count": 5, "mean_charge": -0.84, "in_the_perfect_crystal": -0.68}]}, "0": {"guest": 1.62, "nearest_neighbours": [{"element": "Sb", "count": 1, "mean_charge": 0.19, "in_the_perfect_crystal": 1.01}, {"element": "Se", "count": 3, "mean_charge": -0.9, "in_the_perfect_crystal": -0.67}]}}}, "second_code": {"method": "Our DFT code repeated the stable states in r²SCAN+rVV10 as single points on VASP's structures and spins, with its own PAW files and its own energies of the elements. It then searched each for a lower electronic state, with the spin free and the atoms held. The structures, the band edges, any change in a larger supercell and any hydrogen-like estimate are taken from the first calculation, so those aren't checked.", "levels_above_valence_band": {"(+2/0)": {"VASP_eV": 1.02, "dft_eV": 1.03, "difference_as_percent_of_the_gap": 1.1}}, "formation_energy_from_the_elements_in_mid_gap": {"VASP_eV": -1.5, "dft_eV": -1.51, "difference_as_percent": -1.1}, "search_by_charge": {"+2": "It found no state more than 0.05 eV lower.", "0": "It found no state more than 0.05 eV lower."}}}, "HSE06": {"method": {"name": "HSE06 supercell at one k-point, with the atoms relaxed from where r²SCAN+rVV10 left them after a search in PBEsol, and corrected for its size, with r²SCAN+rVV10's changes of energy in a larger supercell of 120 atoms at four k-points", "program": "Our DFT code, after the semilocal runs in VASP 6.6.1, with our own scripts for the search, the relaxations and the size correction", "known_error": "As it's run here, against 9 measured levels of interstitials (all in Si or Ge), this method was 0.13 eV off on average, or 12% of the gap (28% at worst), where guessing mid-gap is 26% off. Any that it didn't find in the gap (2) count as at its edge. That missed our pass mark, since it lacked over a fifth of the levels. It gave no value for 1 more. The tests of the method as it's run here weren't blind: the calculation, and our rules for which values count, were refined after results on those cases had been seen, though nothing was fitted to them."}, "values": {"host_band_gap_eV": 1.44, "stable_charges": [2, 0], "further_charges_may_be_stable": true, "transition_levels": [{"charges": "+2/0", "above_valence_band_eV": 1.05, "below_conduction_band_eV": 0.39}]}}, "DD-RSH-CAM": {"method": {"name": "DD-RSH-CAM supercell at one k-point, with the atoms relaxed from where r²SCAN+rVV10 left them after a search in PBEsol, and corrected for its size, with r²SCAN+rVV10's changes of energy in a larger supercell of 120 atoms at four k-points", "program": "Our DFT code, after the semilocal runs in VASP 6.6.1, with our own scripts for the search, the relaxations and the size correction", "known_error": "As it's run here, against 9 measured levels of interstitials (all in Si or Ge), this method was 0.23 eV off on average, or 20% of the gap (54% at worst), and mostly too high, where guessing mid-gap is 26% off. Any that it didn't find in the gap (2) count as at its edge. That missed our pass mark, since it lacked over a fifth of the levels. It gave no value for 1 more. The tests of the method as it's run here weren't blind: the calculation, and our rules for which values count, were refined after results on those cases had been seen, though nothing was fitted to them."}, "values": {"host_band_gap_eV": 1.37, "stable_charges": [2, 0], "further_charges_may_be_stable": true, "transition_levels": [{"charges": "+2/0", "above_valence_band_eV": 1.01, "below_conduction_band_eV": 0.37}]}}}, "agreement": "The functionals r²SCAN+rVV10, HSE06 and DD-RSH-CAM agree that this defect can turn positive (a donor level), and that it is stable at a charge of +2 and 0. A level counts here however deep it is, and needn't dope the crystal. Further charges may be stable in each. The one level that can be compared is (+2/0): r²SCAN+rVV10, HSE06 and DD-RSH-CAM put it 72%, 73% and 74% of the way up their gaps, and differ by 2% of the gap. These results aren't independent: the hybrids start from r²SCAN+rVV10's structures and spins, or from each other's, and try no other charge, and r²SCAN+rVV10 takes HSE06's band edges.", "formation_energy_from_the_elements_in_mid_gap": {"about": "The guest comes from its element at 0 K, and any atom that it replaces returns to its own, so no compound limits their chemical potentials. The Fermi level is in the middle of HSE06's gap, and each method has its own lowest charge there. The elements have r²SCAN's structures and magnetic orders in each method, but for weak moments and moves worth under 0.05 eV, and any change that r²SCAN found in a larger supercell is added in each. Unless it's noted otherwise, the r²SCAN and rev-vdW-DF2 values are VASP's, shifted by our DFT code's difference from it on single points in r²SCAN. The HSE06 value comes from the same code and supercells as its levels, with no dispersion forces. The rev-vdW-DF2 value comes from single points in VASP on r²SCAN's structures and spins, at each charge within 0.5 eV of the lowest in r²SCAN. HSE06's and rev-vdW-DF2's formation energies haven't been checked against measurements.", "r²SCAN+rVV10": {"program": "VASP, shifted towards our DFT code", "charge": 2, "energy_eV": -1.51}, "HSE06": {"program": "our DFT code", "charge": 2, "energy_eV": -1.43, "by_charge_with_fermi_level_at_valence_band_top_eV": {"+2": -2.87, "0": -0.78}}, "rev-vdW-DF2": {"program": "VASP, shifted towards our DFT code", "charge": 2, "energy_eV": -1.37}, "agreement": {"on_the_sign": "they agree", "spread_eV": 0.14, "spread_as_percent_of_the_mean_size": 10}}, "explaining_quantities": {"about": "These are for the first supercell, and the charges that came out stable, except those whose energy is only an estimate. Each functional relaxes from the last one's structure, and stops once it's predicted to gain under 8 meV more (16 in r²SCAN, after its first step), so distances may be a few hundredths of an Å off its own minimum, or still the last one's. One k-point can split bonds that should be equal, by as much as 6% for a soft centre in a narrow gap, and so a splitting of that size doesn't show a real distortion. A guest's move off its site may be false too. Orbitals are Kohn–Sham ones at the supercell's one k-point, which misses the band edges, and count from that functional's own valence-band top with no correction for the cell's charge, so they aren't transition levels. The nearest atoms needn't all be bonded.", "host_band_edges_on_r²SCAN+rVV10's_structure_with_the_mean_potentials_aligned": {"r²SCAN+rVV10": {"valence_band_top_eV": 0.0, "conduction_band_bottom_eV": 1.09}, "HSE06": {"valence_band_top_eV": -0.21, "conduction_band_bottom_eV": 1.21}}, "host_static_permittivity_in_r²SCAN_principal_values": [12.8, 101.4, 108.6], "r²SCAN+rVV10": {"moments_and_shares": "within VASP's atomic spheres", "by_charge": {"+2": {"nearest_atoms_Å": {"Se": [2.52, 2.67, 2.68, 2.9, 2.91], "Sb": [2.79]}, "largest_move_of_a_host_atom_Å": 0.72, "the_cell's_moment_μB": 0, "highest_filled_orbital": {"eV": -0.11, "percent_on_the_guest": 0}, "lowest_empty_orbital": {"eV": 1.29, "percent_on_the_guest": 1}}, "0": {"nearest_atoms_Å": {"Se": [2.48, 2.53, 2.73, 3.06], "Sb": [2.7]}, "largest_move_of_a_host_atom_Å": 1.91, "the_cell's_moment_μB": 0, "highest_filled_orbital": {"eV": 0.07, "percent_on_the_guest": 3}, "lowest_empty_orbital": {"eV": 1.3, "percent_on_the_guest": 0}}}}, "HSE06": {"moments_and_shares": "Hirshfeld's and Voronoi's, in our DFT code", "by_charge": {"+2": {"nearest_atoms_Å": {"Se": [2.53, 2.67, 2.68, 2.92, 2.92], "Sb": [2.8]}, "largest_move_of_a_host_atom_Å": 0.73, "the_cell's_moment_μB": 0, "highest_filled_orbital": {"eV": -0.12, "percent_on_the_guest": 0}, "lowest_empty_orbital": {"eV": 1.72, "percent_on_the_guest": 1}}, "0": {"nearest_atoms_Å": {"Se": [2.49, 2.54, 2.73, 3.08], "Sb": [2.72]}, "largest_move_of_a_host_atom_Å": 1.96, "the_cell's_moment_μB": 0, "highest_filled_orbital": {"eV": 0.09, "percent_on_the_guest": 7}, "lowest_empty_orbital": {"eV": 1.78, "percent_on_the_guest": 0}}}}, "DD-RSH-CAM": {"moments_and_shares": "Hirshfeld's and Voronoi's, in our DFT code", "by_charge": {"+2": {"nearest_atoms_Å": {"Se": [2.53, 2.67, 2.69, 2.91, 2.92], "Sb": [2.8]}, "largest_move_of_a_host_atom_Å": 0.73, "the_cell's_moment_μB": 0, "highest_filled_orbital": {"eV": -0.12, "percent_on_the_guest": 0}, "lowest_empty_orbital": {"eV": 1.63, "percent_on_the_guest": 1}}, "0": {"nearest_atoms_Å": {"Se": [2.49, 2.54, 2.73, 3.07], "Sb": [2.73]}, "largest_move_of_a_host_atom_Å": 1.96, "the_cell's_moment_μB": 0, "highest_filled_orbital": {"eV": 0.09, "percent_on_the_guest": 7}, "lowest_empty_orbital": {"eV": 1.67, "percent_on_the_guest": 0}}}}}, "structure": {"host": {"relaxed_in": "r²SCAN+rVV10", "relaxed_by": "our DFT code", "cell": {"a": 12.011, "b": 3.989, "c": 11.609}, "sites": [["Sb", "4c", 0.0304, 0.25, 0.171], ["Sb", "4c", 0.3552, 0.25, 0.9615], ["Se", "4c", 0.0531, 0.25, 0.6286], ["Se", "4c", 0.2104, 0.25, 0.3061], ["Se", "4c", 0.3721, 0.25, 0.5542]], "starting_structure": "a measured one from the Crystallography Open Database"}, "defect_in_r²SCAN+rVV10": {"supercell_vectors_Å": [[0.0, 0.0, -11.609], [0.0, -11.966, 0.0], [-12.011, 0.0, 0.0]], "the_16_nearest_atoms_from_the_guest_by_charge_Å": {"+2": [["Se", -1.31, 0.03, 2.15], ["Se", 1.71, -2.05, -0.02], ["Se", 1.71, 2.06, -0.03], ["Sb", 0.59, -0.01, -2.73], ["Se", -2.03, 1.87, -0.88], ["Se", -2.04, -1.88, -0.88], ["Sb", -3.43, 0.01, 0.42], ["Sb", 2.82, 0.04, 2.26], ["Se", 3.07, 0.0, -3.31], ["Se", -1.05, -3.94, 2.03], ["Sb", 0.65, 4.02, -2.09], ["Se", -1.05, 3.99, 2.03], ["Sb", 0.64, -4.04, -2.11], ["Se", -0.18, 2.05, -4.12], ["Se", -0.19, -2.05, -4.13], ["Sb", 4.08, -1.96, -1.13]], "0": [["Se", 1.95, 0.57, -1.43], ["Se", 0.69, -1.61, 1.83], ["Sb", -2.03, 1.54, 0.87], ["Se", -1.34, -1.37, -1.93], ["Se", 0.53, 2.5, 1.67], ["Sb", -0.46, -3.48, 0.45], ["Sb", 0.99, -1.45, -3.12], ["Se", -1.43, 2.57, -2.06], ["Se", 1.72, -3.44, -1.22], ["Sb", 1.0, 2.56, -3.05], ["Se", -2.6, 0.54, 3.25], ["Sb", 3.34, 0.56, 2.73], ["Se", -4.56, 0.47, 0.05], ["Sb", -0.47, 4.57, 0.45], ["Sb", -2.52, 0.52, -3.87], ["Sb", -1.2, -1.56, 4.29]]}}}, "notes": {"on all the methods": ["Charges from +2 to 0 were calculated, in a supercell of 60 atoms whose images lie 11.6 Å apart. There, at one mean-value k-point, away from Γ, VASP relaxed 77 defect structures with PBEsol, and then, with r²SCAN+rVV10, the best at each charge that the defect held. A relaxation stops, often at its first step in the second functional, once it is predicted to gain under 4 meV more in the first or 8 meV in the second (16 after its first step), and that gain is counted. One that runs out of steps may have up to 50 meV left. The size correction (after Kumagai and Oba) uses a static permittivity of 13 to 109 by axis. Of the structures in PBEsol, 48 began from random places, at charges of +2 and 0, and four of these came to no usable end. An earlier best structure at each such charge was also relaxed further in PBEsol, towards a tolerance of 0.2 meV. Where PBEsol left other forms near the best there, the lowest few were relaxed in r²SCAN+rVV10 too. Last, three in PBEsol began from the best structure of a nearby charge. That stage found no clearly lower state that is counted. Since the first supercell's size can decide between close structures, one more of them, at a charge of +2, was relaxed in r²SCAN+rVV10 in a larger one too. No clearly lower state came of that.", "No run was made at a negative charge, since the search stops where PBEsol shows no level of the defect's own for more electrons, so such a state isn't ruled out.", "Only its likeliest places and some random ones were calculated, so a lower one may have been missed.", "A guest that takes a host atom's site, and leaves that atom between the others, can count as this defect too, but the search often misses such forms. The values aren't compared with those of the two as separate defects, which may cost less.", "Only the nearest neighbours are listed, so longer bonds may be left out.", "Every value leaves out spin–orbit coupling, which in r²SCAN+rVV10 narrows the host's gap by 0.09 eV (8%).", "The host was relaxed with its symmetry kept. On a coarser k-mesh that both codes took, VASP's gap with the supercell's PAW files differs from our DFT code's in HSE06 by −0.030 eV (−2.1%), and in DD-RSH-CAM by −0.054 eV (−4.0%). The conduction-band bottom is set by our DFT code's gap, so depths below it from VASP's cells would change by as much against VASP's own.", "DD-RSH-CAM's share of exact exchange comes from the electronic permittivity in r²SCAN, and wasn't made self-consistent. Fitted to the screening in the random-phase approximation on r²SCAN's bands, its inverse range is 1.19 Å⁻¹.", "The search can still miss a lower structure. In 91 settled defects of a random sample, twelve further random starting structures at each charge that they held lowered the least energy at some Fermi level by over 0.1 eV in 11, in r²SCAN's first supercell. The median of those falls was 0.4 eV (17% of the gap), and the largest 1.9 eV. Counting unstable charges too, 27 of 424 states fell by over 0.1 eV. This record's search had one more round than was tested there, and how often that still misses a structure wasn't measured.", "To scale any error here, 0.1 eV is 7.1% of this crystal's gap in HSE06. The tests and other runs of ours that the methods' notes cite mostly used earlier builds of the programs."], "on r²SCAN+rVV10": ["Aligned by the mean electrostatic potential, HSE06's valence-band top lies 0.21 eV below r²SCAN+rVV10's, and its conduction-band bottom 0.12 eV above r²SCAN+rVV10's, whose gap is 1.09 eV with the supercell's settings. Unless it is said below, a deep level stays put while those edges move, so its depth changes by that edge's shift.", "With r²SCAN+rVV10, VASP also relaxed the states that are stable or nearly so in a larger supercell, of 120 atoms whose images lie 16.7 Å apart, and corrected them likewise. That changed their energies by +0.07 eV at +2, 0.00 eV at +1 and −0.03 eV at 0. In that cell they and the perfect crystal were last relaxed with four k-points in place of one, which by itself changed their energies by up to 0.01 eV, except that a state with a trapped or a widely spread carrier kept one, and takes that change from a state without it. The results include those changes, while the structures are the first cell's. Any other charge takes the change of the nearest one that was repeated. Counting from the valence-band top, the first cell alone gave (+2/0) at 1.07 eV.", "The level (+2/0) takes more than one electron at once (negative U), and there the charge +1 lies 0.39 eV higher by a hydrogen-like estimate.", "At a charge of +2, it has 5 Se at 2.52 to 2.91 Å and 1 Sb at 2.79 Å, and one Sb atom has moved 0.7 Å away from it. At a charge of 0, it has 3 Se at 2.48 to 2.73 Å and 1 Sb at 2.70 Å, and one Sb atom has moved 1.9 Å away from it.", "From its element at 0 K, whatever else that would form, it costs 2.49 eV less.", "With the Fermi level less than 0.22 eV above the valence-band top its energy is below zero, so it would form until it had pushed the Fermi level back.", "The chemical potentials rest on energies at 0 K in r²SCAN+rVV10, by our DFT code, of the elements, the host and any competing phases, each relaxed within its symmetry and searched for lower magnetic states in small cells. Those phases were picked from lists of known and predicted crystals by earlier calculations and learned potentials' estimates, so one may have been missed. Unmeasured cells that seem to be only the host with a little of the guest weren't counted.", "The potentials depend on a compound of which our lists have no measured structure. If it isn't really so stable, the defect would usually cost less."], "on HSE06": ["Our DFT code then relaxed the perfect cell and three of the defect's structures in HSE06, on the same lattice but without dispersion forces. The perfect cell's atoms moved by up to 0.03 Å, which gained 0.14 eV, and the defect's structures were given the same moves beforehand. The valence-band top and the gap of 1.44 eV are HSE06's by our DFT code for the crystal's own cell, whose atoms were relaxed likewise, but on a k-mesh and with its symmetry kept. That widened the gap by 0.03 eV.", "At each structure's end our DFT code searched for a lower electronic state, with the net spin free. The atoms were held in that search, so it can miss a state that is lower only once they have moved. For the states that count it found none more than 0.03 eV lower.", "With r²SCAN+rVV10, VASP also relaxed the states that are stable or nearly so in a larger supercell, of 120 atoms whose images lie 16.7 Å apart, and corrected them likewise. That changed their energies by +0.07 eV at +2, 0.00 eV at +1 and −0.03 eV at 0. In that cell they and the perfect crystal were last relaxed with four k-points in place of one, which by itself changed their energies by up to 0.01 eV, except that a state with a trapped or a widely spread carrier kept one, and takes that change from a state without it. HSE06 wasn't run in that cell, and its energies at those charges are given the same changes. Any other charge takes the change of the nearest one that was repeated.", "As the Fermi level rises through the gap, the defect's charge goes from +2 to 0. (+2/0) lies 1.05 eV above the valence-band top and 0.39 eV below the conduction-band bottom. It takes more than one electron at once (negative U), and there the charge +1 lies 0.39 eV higher by a hydrogen-like estimate. No negative state was found to be stable in the gap.", "Counting from the valence-band top, the study from r²SCAN+rVV10's energies, in HSE06's gap of 1.41 eV on r²SCAN's structure, has (+2/0) at 1.02 eV.", "At a charge of +2, it has 5 Se at 2.53 to 2.92 Å and 1 Sb at 2.80 Å, and one Sb atom has moved 0.7 Å away from it. At a charge of 0, it has 3 Se at 2.49 to 2.73 Å and 1 Sb at 2.72 Å, and one Sb atom has moved 2.0 Å away from it.", "The defect's own relaxation in HSE06 gained 0.02 eV at +2, 0.04 eV at +1 and 0.04 eV at 0.", "At a charge of 0 it has pushed one Sb so far that it may have taken that atom's site, and left that atom as the interstitial. The two may then cost less apart."], "on DD-RSH-CAM": ["Our DFT code then relaxed the perfect cell and three of the defect's structures in DD-RSH-CAM, on the same lattice but without dispersion forces. The perfect cell's atoms moved by up to 0.03 Å, which gained 0.07 eV, and the defect's structures were given the same moves beforehand. The valence-band top and the gap of 1.37 eV are DD-RSH-CAM's by our DFT code for the crystal's own cell, whose atoms were relaxed likewise, but on a k-mesh and with its symmetry kept. That widened the gap by 0.02 eV. DD-RSH-CAM's share of exact exchange falls from 100% at short range to 7% at long range, which is the inverse of the crystal's electronic permittivity, and is half way between at 0.4 Å.", "At each structure's end our DFT code searched for a lower electronic state, with the net spin free. The atoms were held in that search, so it can miss a state that is lower only once they have moved. For the states that count it found none more than 0.03 eV lower.", "With r²SCAN+rVV10, VASP also relaxed the states that are stable or nearly so in a larger supercell, of 120 atoms whose images lie 16.7 Å apart, and corrected them likewise. That changed their energies by +0.07 eV at +2, 0.00 eV at +1 and −0.03 eV at 0. In that cell they and the perfect crystal were last relaxed with four k-points in place of one, which by itself changed their energies by up to 0.01 eV, except that a state with a trapped or a widely spread carrier kept one, and takes that change from a state without it. DD-RSH-CAM wasn't run in that cell, and its energies at those charges are given the same changes. Any other charge takes the change of the nearest one that was repeated.", "As the Fermi level rises through the gap, the defect's charge goes from +2 to 0. (+2/0) lies 1.01 eV above the valence-band top and 0.37 eV below the conduction-band bottom. It takes more than one electron at once (negative U), and there the charge +1 lies 0.36 eV higher by a hydrogen-like estimate. No negative state was found to be stable in the gap.", "Counting from the valence-band top, the study from r²SCAN+rVV10's energies, in HSE06's gap of 1.4 eV, has (+2/0) at 1.02 eV. That puts (+2/0) 0.39 eV below HSE06's conduction-band bottom.", "At a charge of +2, it has 5 Se at 2.53 to 2.92 Å and 1 Sb at 2.80 Å, and one Sb atom has moved 0.7 Å away from it. At a charge of 0, it has 3 Se at 2.49 to 2.73 Å and 1 Sb at 2.73 Å, and one Sb atom has moved 2.0 Å away from it.", "The defect's own relaxation in DD-RSH-CAM gained 0.01 eV at +2, 0.02 eV at +1 and 0.03 eV at 0.", "At a charge of 0 it has pushed one Sb so far that it may have taken that atom's site, and left that atom as the interstitial. The two may then cost less apart."]}, "run_times": ["HSE06 single point, with a search for lower states, in our DFT code (60 atoms): 531 s on 8 vCPUs (Intel Xeon).", "HSE06 relaxation, with a search for lower states, in our DFT code, 4 runs (60 to 61 atoms): 342 to 666 s each on 8 vCPUs (AMD EPYC, Intel Xeon).", "HSE06 band edges of the host in our DFT code (20 atoms): 21 s on 16 vCPUs (AMD EPYC).", "HSE06 relaxation of the host's own cell in our DFT code (20 atoms): 90 s on 8 vCPUs (AMD EPYC).", "HSE06 band edges of the host in our DFT code (20 atoms): 42 s on 8 vCPUs (Intel Xeon).", "DD-RSH-CAM single point, with a search for lower states, in our DFT code (60 atoms): 296 s on 8 vCPUs (AMD EPYC).", "DD-RSH-CAM relaxation, with a search for lower states, in our DFT code, 4 runs (60 to 61 atoms): 391 to 1,112 s each on 8 vCPUs (AMD EPYC, Intel Xeon).", "DD-RSH-CAM band edges of the host in our DFT code (20 atoms): 33 s on 16 vCPUs (AMD EPYC).", "DD-RSH-CAM relaxation of the host's own cell in our DFT code (20 atoms): 147 s on 8 vCPUs (AMD EPYC).", "DD-RSH-CAM band edges of the host in our DFT code (20 atoms): 92 s on 8 vCPUs (AMD EPYC).", "HSE06 single point of a reference in our DFT code (2 atoms): 17 s on 8 vCPUs (AMD EPYC).", "r²SCAN+rVV10 single point, with a search for lower states, in our DFT code, 3 runs (60 to 61 atoms): 135 to 247 s each on 8 vCPUs (Intel Xeon).", "r²SCAN+rVV10 single point of a reference in our DFT code (2 atoms): 5 s on 8 vCPUs (Intel Xeon)."]}